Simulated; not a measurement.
{"formula": "C2H6NiO6", "space_group": "P2_1/c", "property": "Bader charges", "method": {"name": "r²SCAN+U+rVV10 (U = 2.4 eV on Ni), with Bader's analysis of the density", "program": "our DFT code", "known_error": "In our tests on over 100 crystals, our DFT code's and VASP's mean charges of an element differed by 0.01 e in the median, and by about 0.3 e at most, in perchlorates, where our DFT code's match a calculation with all the electrons."}, "notes": ["Sites are numbered by element in the order of the structure's list, and are given only where an element's atoms differ by 0.05 e or more.", "A Bader charge is not an oxidation state: in a salt it's usually smaller, and in an alloy it also counts how the atoms share the space.", "Our own script averages the atoms' charges, and gives any maximum of the density on a bond between two like atoms of a non-metal or metalloid to those atoms.", "The remaining notes are on the crystal's structure and ground state.", "In our tests on oxides of divalent Mn or Ni, the gap in r²SCAN with a U was mostly too narrow, by up to 1.8 eV.", "r²SCAN+U+rVV10 can choose the wrong magnetic order, or give one to a crystal that really has none."], "caution": "The crystal's structure or ground state is in some doubt; see the notes after the results.", "structure": {"cell": {"a": 8.487, "b": 6.891, "c": 9.249, "beta": 98.14}, "sites": [["Ni", "2a", 0, 0, 0], ["Ni", "2d", 0.5, 0, 0.5], ["H", "4e", 0.032, 0.1596, 0.2698], ["H", "4e", 0.1732, 0.0361, 0.6189], ["H", "4e", 0.2023, 0.1054, 0.2325], ["H", "4e", 0.2607, 0.6108, 0.4444], ["H", "4e", 0.286, 0.1112, 0.982], ["H", "4e", 0.4076, 0.7284, 0.7368], ["C", "4e", 0.174, 0.6082, 0.0683], ["C", "4e", 0.4755, 0.2124, 0.2192], ["O", "4e", 0.063, 0.7227, 0.0868], ["O", "4e", 0.0928, 0.1333, 0.1888], ["O", "4e", 0.2159, 0.0196, 0.922], ["O", "4e", 0.2863, 0.6495, -0.003], ["O", "4e", 0.4075, 0.0996, 0.2972], ["O", "4e", 0.4154, 0.2376, 0.5922]], "relaxed_in": "r²SCAN+U+rVV10 (U = 2.4 eV on Ni)", "starting_structure": "a calculated one from the Materials Project"}, "values": {"mean_charges_e": {"Ni": 1.42, "H": 0.46, "C": 1.68, "O": -1.26}, "charges_of_unlike_sites_e": {"H1": 0.65, "H2": 0.13, "H3": 0.64, "H4": 0.63, "H5": 0.64, "H6": 0.1}, "mean_basin_volumes_Å3": {"Ni": 8.9, "H": 2.9, "C": 6.2, "O": 15.7}}, "ground_state": {"method": "r²SCAN+U+rVV10", "program": "our DFT code", "energy_above_hull_meV_per_atom": 80, "magnetic_order": "antiferromagnetic"}, "notes_on_the_results": {"notes": ["The remaining notes are on the crystal's structure and ground state.", "In rougher runs, whose k-points may differ, another magnetic order lies only 1.8 meV per Ni above the one that is given, and has a gap in r²SCAN+U+rVV10 that is about 0.3 eV narrower."]}, "run_times": {"this_property": ["Our DFT code, r²SCAN+U+rVV10 single point with Bader charges (60 atoms, 80 k-points, spin-polarised): 2.9 min on 16 vCPUs (AMD EPYC)."]}}